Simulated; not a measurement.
{"formula": "V2Te2O9", "space_group": "P2_1/c", "property": "effective masses", "method": {"name": "r²SCAN without spin–orbit coupling or phonons, as the bare bands' conductivity masses, averaged over each edge's carriers at 300 K", "program": "The DFT code and BoltzTraP2 26.3.1"}, "notes": ["A carrier's mass is the harmonic mean over directions.", "The distance to the next band is the least at one k-point, among the states within 0.1 eV of the edge.", "Values are capped at 50 mₑ. A heavier mass is only rough, and the interpolation's noise can make it far too light.", "Coordinates of k are in the reciprocal axes of the conventional cell.", "The remaining notes are on the crystal's structure and ground state.", "In our tests on thirteen oxides of pentavalent V, the gap in r²SCAN was from 13% narrower than the measured one to 30% wider, and more often wider."], "caution": "Some of these results are doubtful; see the notes after them.", "structure": {"cell": {"a": 7.23, "b": 9.583, "c": 10.112, "beta": 93.96}, "sites": [["V", "4e", -0.0012, 0.249, 0.0397], ["V", "4e", 0.2915, 0.537, 0.2645], ["Te", "4e", 0.1377, 0.0205, 0.2881], ["Te", "4e", 0.4565, 0.2207, 0.5623], ["O", "4e", 0.0727, 0.6378, 0.57], ["O", "4e", 0.0611, 0.6394, 0.3058], ["O", "4e", 0.0951, 0.0601, 0.6739], ["O", "4e", 0.1695, 0.1512, 0.4292], ["O", "4e", 0.1906, 0.6417, 0.9498], ["O", "4e", 0.2435, 0.1963, 0.125], ["O", "4e", 0.3472, 0.0422, 0.8983], ["O", "4e", 0.4081, 0.7024, 0.2802], ["O", "4e", 0.4452, 0.0418, 0.6433]], "relaxed_in": "r²SCAN", "starting_structure": "a measured one from the Crystallography Open Database"}, "values": {"electron_mass_mₑ": 3.2, "electron_masses_by_direction_mₑ": {"along a": 1.3, "along b": 5.8, "normal to the ab plane": "over 50"}, "electron_density_of_states_mass_mₑ": 6.8, "effective_density_of_conduction_states_at_300_K_per_cm3": 4.5e+20, "conduction_bottom_at": "zone-boundary point k = (0.5, 0, 0)", "distance_to_the_next_conduction_band_eV": 0.0, "hole_mass_mₑ": 1.9, "hole_masses_by_direction_mₑ": {"along b": 1.4, "along c": 1.5, "normal to the bc plane": 4.0}, "hole_density_of_states_mass_mₑ": 2.8, "effective_density_of_valence_states_at_300_K_per_cm3": 1.2e+20, "valence_top_at": "near k = (0.5, 0.44, 0)", "distance_to_the_next_valence_band_eV": 0.0}, "ground_state": {"method": "r²SCAN", "program": "dft", "energy_above_hull_meV_per_atom": 0, "magnetic_order": "none"}, "notes_on_the_results": {"notes": ["Electrons, whose edge lies at the zone-boundary point k = (0.5, 0, 0): 1.32 mₑ along a, 5.79 along b and 92 normal to the ab plane, with a harmonic mean of 3.18. Their density-of-states mass, with all bands and valleys, is 6.81 mₑ. At the edge's own wavevector, the next band lies 0.01 eV higher. Among the states within 0.1 eV of the edge, that vertical distance falls to zero."], "on_the_method": {"known_error": "We have no test on bands as narrow as its electrons', whose masses depend strongly on the functional, and whose real carriers often hop as small polarons, while in our tests the holes' masses of nine semiconductors were 13% off HSE06's."}}, "run_times": {"this_property": ["r²SCAN single point with band energies, 7 runs (52 atoms, 16 k-points): from 12 s (bands at 2 k-points) to 2.3 min (bands at 246 k-points) on 16 vCPUs (AMD EPYC), summing to 9.2 min.", "BoltzTraP2, band interpolation and Boltzmann transport (52 atoms, 11 bands, 435 irreducible k-points): 13 s on 4 vCPUs (AMD EPYC).", "Together these used 2.5 vCPU-hours."]}}